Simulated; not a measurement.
{"formula": "KGdGeS4", "space_group": "P2_1", "property": "surface energy and band edges", "of": {"face": "(0 0 1)", "termination": "K, with S at 0.76 Å beneath it as cut"}, "method": {"name": "r²SCAN+rVV10 on a slab, with HSE06 for the band edges that are marked so", "program": "dft", "known_error": "Magnets with a gap are untested, and on ten faces of other crystals ionisation energies were on average 0.8 eV too low in r²SCAN and 0.4 eV off in HSE06, and up to 1.7 and 1.1 too low."}, "notes": ["The slab was started in the crystal's magnetic order, and no other was tried at the face.", "The moments are sizes, for each element's outermost atoms, however deep those lie. Each is within a sphere whose radius is about 0.4 of its atom's shortest bond, so a change in that bond at the face changes the value by that alone.", "The cut breaks 13.9 K–S (3.18 to 3.44 Å) bonds per nm², for the two new faces together.", "The slab's atoms weren't shaken in DFT, so any distortion that orders the orbitals at the face may have been missed. In our tests with a U on six faces whose ions have a choice of orbitals, shaking lowered two surface energies, by 12 and 23%.", "The slab is bare and stoichiometric. A learned potential (PET-OMat, with Tb for Gd) chose its cut and starting positions, from which r²SCAN+rVV10 relaxed it, with its middle held. A reconstruction may have been missed.", "The remaining notes are on the crystal's structure and ground state.", "The gap in r²SCAN+rVV10 is typically 20 to 30% too narrow, by our tests.", "r²SCAN+rVV10 can choose the wrong magnetic order, or give one to a crystal that really has none."], "caution": "The crystal's structure or ground state is in some doubt; see the notes after the results.", "structure": {"cell": {"a": 6.497, "b": 6.655, "c": 8.528, "beta": 107.82}, "sites": [["K", "2a", 0.2378, 0, 0.437], ["Gd", "2a", 0.2701, 0.0151, 0.9472], ["Ge", "2a", 0.2788, 0.4811, 0.1794], ["S", "2a", 0.0785, 0.4787, 0.3428], ["S", "2a", 0.0707, 0.4206, 0.9252], ["S", "2a", 0.4726, 0.7418, 0.7749], ["S", "2a", 0.4847, 0.7519, 0.2085]], "relaxed_in": "r²SCAN+rVV10", "starting_structure": "a calculated one from the Materials Project", "slab": {"atoms": 42, "thickness_A": 24.4, "surface_cell": {"a": 6.5, "b": 6.66, "gamma": 90.0}}}, "values": {"surface_energy_J_per_m2": 0.26, "ionisation_energy_eV": 4.39, "electron_affinity_eV": 1.67, "ionisation_energy_hse06_eV": 4.75, "electron_affinity_hse06_eV": 1.33, "gap_at_face_eV": 2.72, "tensile_surface_stress_averaged_over_directions_N_per_m": 0.1, "outer_atoms_move_out_from_slab_middle_A": {"K": -0.2}, "moment_within_spheres_of_topmost_atoms_μB": {"Gd": 6.98}, "their_moment_within_spheres_in_the_crystal_μB": {"Gd": 6.98}}, "ground_state": {"method": "r²SCAN+rVV10", "program": "dft", "energy_above_hull_meV_per_atom": 0, "magnetic_order": "antiferromagnetic", "kind_of_order_is_decided_in_this_method": false}, "notes_on_the_results": {"notes": ["The remaining notes are on the crystal's structure and ground state.", "The magnetic order is undecided, since the lowest states are too close to rank with confidence.", "The gap depends on the order: in r²SCAN+rVV10 and on the same k-points, another state, with a net moment of 7.0 μB per formula unit, has a gap that is 0.08 eV narrower."]}, "run_times": {"this_property": ["The learned potential PET-OMat, first guess at the structure, which DFT may not use (14 atoms): 8 s on 4 vCPUs (Intel Xeon).", "The learned potential PET-OMat, screening and relaxations of candidate slabs, 5 runs (at most 96 atoms): from 53 s (1 face) to 4.5 min (13 faces) on 16 vCPUs, summing to 10 min.", "r²SCAN+rVV10 relaxation in a fixed cell, 6 runs (spin-polarised, cell with vacuum): from 39 s (42 atoms, 9 k-points, 4 steps) to 5.5 min (112 atoms, 3 k-points, 5 steps) on 16 vCPUs, summing to 13 min.", "r²SCAN+rVV10 single point, 20 runs (spin-polarised): from 9 s (14 atoms, 48 k-points) to 12 min (56 atoms, 45 k-points, cell with vacuum) on 16 vCPUs, summing to 45 min.", "r²SCAN+rVV10 single point with band energies, 4 runs (spin-polarised): from 29 s (14 atoms, 24 k-points, bands at 1 k-point) to 10 min (112 atoms, 4 k-points, bands at 11 k-points, cell with vacuum) on 16 vCPUs (Intel Xeon), summing to 19 min.", "HSE06 single point with band energies (14 atoms, 24 k-points, bands at 1 k-point, spin-polarised): 61 s on 16 vCPUs (Intel Xeon).", "HSE06 single point, 3 runs (spin-polarised, cell with vacuum): from 93 s (28 atoms, 4 k-points) to 9.8 min (70 atoms, 2 k-points) on 16 vCPUs, summing to 13 min.", "Together these used 27 vCPU-hours.", "These runs were for 5 cuts of its faces together."]}}